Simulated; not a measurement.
{"formula": "YIrSi3", "space_group": "I4mm", "property": "surface energy and work function", "of": {"face": "(1 0 0)", "termination": "YIrSi3, with YIrSi3 at 2.09 Å beneath it as cut"}, "method": {"name": "r²SCAN on a slab", "program": "dft", "known_error": "In our r²SCAN tests, work functions were 0.2 eV too low on average and up to 0.7 (37 faces of 16 crystals), and five elements' mean surface energies within 21% of measurement; compounds' are untested."}, "notes": ["The surface stress is rough: in our test on one face of a metal, it went from 0.8 to 1.9 N/m with the mesh and the thickness.", "The cut breaks 19.6 Y–Si (3.06 to 3.34 Å), 9.8 Y–Ir (3.32 Å), 4.9 Ir–Si (2.36 Å) and 4.9 Si–Si (2.55 Å) bonds per nm², for the two new faces together.", "The slab is bare and stoichiometric. A learned potential (PET-OMat) chose its cut and starting positions, from which r²SCAN relaxed it. A reconstruction may have been missed, and no other thickness was tried.", "The values leave out spin–orbit coupling."], "structure": {"cell": {"a": 4.173, "c": 9.785}, "sites": [["Y", "2a", 0, 0, 0], ["Ir", "2a", 0, 0, 0.3452], ["Si", "2a", 0, 0, 0.5826], ["Si", "4b", 0, 0.5, 0.2329]], "relaxed_in": "r²SCAN", "starting_structure": "a calculated one from the Materials Project", "slab": {"atoms": 30, "thickness_A": 12.5, "surface_cell": {"a": 4.17, "b": 9.79, "gamma": 90.0}}}, "values": {"surface_energy_J_per_m2": 1.31, "work_function_eV": 4.3, "tensile_surface_stress_averaged_over_directions_N_per_m": 2.7, "outer_atoms_move_out_from_slab_middle_A": {"Y": -0.26, "Si": 0.08, "Ir": -0.07}}, "ground_state": {"method": "r²SCAN", "program": "dft", "energy_above_hull_meV_per_atom": 5, "magnetic_order": "none"}, "run_times": {"this_property": ["The learned potential PET-OMat, first guess at the structure, which DFT may not use (5 atoms): 8 s on 4 vCPUs (Intel Xeon).", "The learned potential PET-OMat, screening and relaxations of candidate slabs, 3 runs (at most 112 atoms): from 30 s (1 face) to 4.1 min (12 faces) on 16 vCPUs (AMD EPYC), summing to 5.3 min.", "r²SCAN relaxation in a fixed cell, 5 runs (cell with vacuum): from 9 s (15 atoms, 81 k-points, 4 steps) to 93 s (40 atoms, 35 k-points, 5 steps) on 16 vCPUs (AMD EPYC), summing to 4.4 min.", "r²SCAN single point, 7 runs: from 21 s (5 atoms, 2,496 k-points) to 1.8 min (40 atoms, 70 k-points, cell with vacuum) on 16 vCPUs (AMD EPYC), summing to 6.5 min.", "r²SCAN single point, 3 runs: from 21 s (15 atoms, 169 k-points, cell with vacuum) to 39 s (5 atoms, 2,873 k-points) on 4 vCPUs (AMD EPYC), summing to 94 s.", "Together these used 4.4 vCPU-hours.", "These runs were for 5 cuts of its faces together."]}}